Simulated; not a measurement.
{"formula": "BaPdIn5", "space_group": "P4/mmm", "property": "Bader charges", "method": {"name": "r²SCAN, with Bader's analysis of the density", "program": "our DFT code", "known_error": "In our tests on over 100 crystals, our DFT code's and VASP's mean charges of an element differed by 0.01 e in the median, and by about 0.3 e at most, in perchlorates, where our DFT code's match a calculation with all the electrons."}, "notes": ["Sites are numbered by element in the order of the structure's list, and are given only where an element's atoms differ by 0.05 e or more.", "A Bader charge is not an oxidation state: in a salt it's usually smaller, and in an alloy it also counts how the atoms share the space.", "Our own script averages the atoms' charges, and gives any maximum of the density on a bond between two like atoms of a non-metal or metalloid to those atoms.", "Electrons between the atoms, as in an electride, count as an atom's unless the density has a maximum there."], "values": {"mean_charges_e": {"Ba": 1.03, "Pd": -0.87, "In": -0.03}, "charges_of_unlike_sites_e": {"In1": -0.33, "In2": 0.04}, "mean_basin_volumes_Å3": {"Ba": 25.5, "Pd": 22.9, "In": 27.5}}, "structure": {"cell": {"a": 4.853, "c": 7.897}, "sites": [["Ba", "1a", 0, 0, 0], ["Pd", "1b", 0, 0, 0.5], ["In", "1c", 0.5, 0.5, 0], ["In", "4i", 0, 0.5, 0.3114]], "relaxed_in": "r²SCAN", "starting_structure": "a calculated one from the Alexandria database"}, "ground_state": {"method": "r²SCAN", "program": "our DFT code", "energy_above_hull_meV_per_atom": 116, "magnetic_order": "none"}, "run_times": {"this_property": ["Our DFT code, r²SCAN single point with Bader charges (7 atoms, 490 k-points): 19 s on 4 vCPUs (AMD EPYC)."]}}